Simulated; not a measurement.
{"series": "Core levels after adsorption of Ta(NMe2)5 on α-Al₂O₃(0001)", "what_changes": "how the surface is ended", "about": "These values are gathered from the members' own records, and the series may have further members that aren't given here. A pair of members is compared in the methods that have both. The methods disagree on it if two put it in opposite orders, each by more than any stated margin, and it's otherwise too close to tell if one is within that margin. Signs are counted likewise. A percentage is null where the mean size is within the margin. Agreement between methods doesn't show that they're right.", "quantities": [{"quantity": "Ta 4f7/2 binding energy from the clean face's vacuum level, in eV", "methods_and_checks": ["Plane-wave PAW DFT in VASP 6.6.1, as the difference of total energies with and without a core hole, corrected on a surface for the hole's periodic images. Each functional takes the same structure, which r²SCAN+rVV10 in our DFT code relaxed, mostly from a learned potential's proposal. Each element's binding energies are tied to one measured line, so the functionals' agreement on their size shows little, and it's their changes between members that test them. The runs have a frozen core, and on our test molecules r²SCAN's 2p shifts of Al, Si, P and S were on average 6 to 7% larger than all-electron PySCF's, by up to 0.6 eV, and some metals' were off by as large a share or more. A small shift whose initial- and final-state parts nearly cancel can be off by a larger one. A member with unlike atoms of an element gives the sort that its note names. Unless the quantity names an element, that atom can be of another element from one member to the next, as the one that binds comes first. Outside metals each face has its own zero, its vacuum level, so a change of binding energy between faces includes that of their potentials, and spectra wouldn't show it as it stands. Members can differ in their site and coverage, and their own records have the known errors."], "members": [{"member": "bare α-Al₂O₃(0001)", "note": "4f7/2 of Ta in Ta(NMe2)5, bonded to 5 N; its own record has a doubt; its sort is unchecked against measurements", "r²SCAN": 30.73, "HSE06": 30.75, "PBEsol": 30.25}, {"member": "hydroxylated α-Al₂O₃(0001), with 15.3 bridging OH per nm²", "note": "4f7/2 of Ta in Ta(NMe2)5 (which has no bond to the surface), bonded to 5 N; its sort is unchecked against measurements", "r²SCAN": 28.72, "HSE06": 28.68, "PBEsol": 28.2}], "agreement": {"margin": 0.1, "all methods": {"on_each_member's_sign": {"agree": 2, "disagree": 0}, "on_each_pair's_order": {"agree": 1, "disagree": 0}}, "HSE06 against r²SCAN": {"on_each_member's_sign": {"agree": 2, "disagree": 0}, "on_each_pair's_order": {"agree": 1, "disagree": 0}, "mean_difference": -0.01, "mean_absolute_difference_as_percent_of_the_mean_size": 0.1, "mean_absolute_difference_in_changes_between_members_as_percent_of_their_mean_size": 3.0}, "PBEsol against r²SCAN": {"on_each_member's_sign": {"agree": 2, "disagree": 0}, "on_each_pair's_order": {"agree": 1, "disagree": 0}, "mean_difference": -0.5, "mean_absolute_difference_as_percent_of_the_mean_size": 1.7, "mean_absolute_difference_in_changes_between_members_as_percent_of_their_mean_size": 2.0}}}, {"quantity": "shift from free Ta(NMe2)5's Ta bonded to 5 N, in eV", "methods_and_checks": ["Plane-wave PAW DFT in VASP 6.6.1, as the difference of total energies with and without a core hole, corrected on a surface for the hole's periodic images. Each functional takes the same structure, which r²SCAN+rVV10 in our DFT code relaxed, mostly from a learned potential's proposal. Each element's binding energies are tied to one measured line, so the functionals' agreement on their size shows little, and it's their changes between members that test them. The runs have a frozen core, and on our test molecules r²SCAN's 2p shifts of Al, Si, P and S were on average 6 to 7% larger than all-electron PySCF's, by up to 0.6 eV, and some metals' were off by as large a share or more. A small shift whose initial- and final-state parts nearly cancel can be off by a larger one. A member with unlike atoms of an element gives the sort that its note names. Unless the quantity names an element, that atom can be of another element from one member to the next, as the one that binds comes first. Outside metals each face has its own zero, its vacuum level, so a change of binding energy between faces includes that of their potentials, and spectra wouldn't show it as it stands. Members can differ in their site and coverage, and their own records have the known errors."], "members": [{"member": "bare α-Al₂O₃(0001)", "note": "4f7/2 of Ta in Ta(NMe2)5, bonded to 5 N; counted from free Ta(NMe2)5's Ta bonded to 5 N; its own record has a doubt; its sort is unchecked against measurements", "r²SCAN": 1.35, "HSE06": 1.41, "PBEsol": 1.35}, {"member": "hydroxylated α-Al₂O₃(0001), with 15.3 bridging OH per nm²", "note": "4f7/2 of Ta in Ta(NMe2)5 (which has no bond to the surface), bonded to 5 N; counted from free Ta(NMe2)5's Ta bonded to 5 N; its sort is unchecked against measurements", "r²SCAN": -0.65, "HSE06": -0.66, "PBEsol": -0.7}], "agreement": {"margin": 0.1, "all methods": {"on_each_member's_sign": {"agree": 2, "disagree": 0}, "on_each_pair's_order": {"agree": 1, "disagree": 0}}, "HSE06 against r²SCAN": {"on_each_member's_sign": {"agree": 2, "disagree": 0}, "on_each_pair's_order": {"agree": 1, "disagree": 0}, "mean_difference": 0.025, "mean_absolute_difference_as_percent_of_the_mean_size": 3.5, "mean_absolute_difference_in_changes_between_members_as_percent_of_their_mean_size": 3.5}, "PBEsol against r²SCAN": {"on_each_member's_sign": {"agree": 2, "disagree": 0}, "on_each_pair's_order": {"agree": 1, "disagree": 0}, "mean_difference": -0.025, "mean_absolute_difference_as_percent_of_the_mean_size": 2.5, "mean_absolute_difference_in_changes_between_members_as_percent_of_their_mean_size": 2.5}}}, {"quantity": "N 1s binding energy from the clean face's vacuum level, in eV", "methods_and_checks": ["Plane-wave PAW DFT in VASP 6.6.1, as the difference of total energies with and without a core hole, corrected on a surface for the hole's periodic images. Each functional takes the same structure, which r²SCAN+rVV10 in our DFT code relaxed, mostly from a learned potential's proposal. Each element's binding energies are tied to one measured line, so the functionals' agreement on their size shows little, and it's their changes between members that test them. The runs have a frozen core, and on our test molecules r²SCAN's 2p shifts of Al, Si, P and S were on average 6 to 7% larger than all-electron PySCF's, by up to 0.6 eV, and some metals' were off by as large a share or more. A small shift whose initial- and final-state parts nearly cancel can be off by a larger one. A member with unlike atoms of an element gives the sort that its note names. Unless the quantity names an element, that atom can be of another element from one member to the next, as the one that binds comes first. Outside metals each face has its own zero, its vacuum level, so a change of binding energy between faces includes that of their potentials, and spectra wouldn't show it as it stands. Members can differ in their site and coverage, and their own records have the known errors."], "members": [{"member": "bare α-Al₂O₃(0001)", "note": "1s of N in Ta(NMe2)5, bonded to 2 C and Ta, and to Al of the surface; the mean of 1 at 403.42 and 1 at 404.27 in r²SCAN; its own record has a doubt; its sort is unchecked against measurements", "r²SCAN": 403.85, "HSE06": 403.95, "PBEsol": 404.0}, {"member": "hydroxylated α-Al₂O₃(0001), with 15.3 bridging OH per nm²", "note": "1s of N in Ta(NMe2)5 (which has no bond to the surface), bonded to 2 C and Ta; the mean of 4 at 402.00 and 1 at 402.74 in r²SCAN; its sort is unchecked against measurements", "r²SCAN": 402.15, "HSE06": 402.19, "PBEsol": 402.29}], "agreement": {"margin": 0.1, "all methods": {"on_each_member's_sign": {"agree": 2, "disagree": 0}, "on_each_pair's_order": {"agree": 1, "disagree": 0}}, "HSE06 against r²SCAN": {"on_each_member's_sign": {"agree": 2, "disagree": 0}, "on_each_pair's_order": {"agree": 1, "disagree": 0}, "mean_difference": 0.07, "mean_absolute_difference_as_percent_of_the_mean_size": 0.0, "mean_absolute_difference_in_changes_between_members_as_percent_of_their_mean_size": 3.5}, "PBEsol against r²SCAN": {"on_each_member's_sign": {"agree": 2, "disagree": 0}, "on_each_pair's_order": {"agree": 1, "disagree": 0}, "mean_difference": 0.145, "mean_absolute_difference_as_percent_of_the_mean_size": 0.0, "mean_absolute_difference_in_changes_between_members_as_percent_of_their_mean_size": 0.6}}}, {"quantity": "shift from free Ta(NMe2)5's N bonded to 2 C and Ta, in eV", "methods_and_checks": ["Plane-wave PAW DFT in VASP 6.6.1, as the difference of total energies with and without a core hole, corrected on a surface for the hole's periodic images. Each functional takes the same structure, which r²SCAN+rVV10 in our DFT code relaxed, mostly from a learned potential's proposal. Each element's binding energies are tied to one measured line, so the functionals' agreement on their size shows little, and it's their changes between members that test them. The runs have a frozen core, and on our test molecules r²SCAN's 2p shifts of Al, Si, P and S were on average 6 to 7% larger than all-electron PySCF's, by up to 0.6 eV, and some metals' were off by as large a share or more. A small shift whose initial- and final-state parts nearly cancel can be off by a larger one. A member with unlike atoms of an element gives the sort that its note names. Unless the quantity names an element, that atom can be of another element from one member to the next, as the one that binds comes first. Outside metals each face has its own zero, its vacuum level, so a change of binding energy between faces includes that of their potentials, and spectra wouldn't show it as it stands. Members can differ in their site and coverage, and their own records have the known errors."], "members": [{"member": "bare α-Al₂O₃(0001)", "note": "1s of N in Ta(NMe2)5, bonded to 2 C and Ta, and to Al of the surface; the mean of 1 at 0.54 and 1 at 1.39 in r²SCAN; counted from free Ta(NMe2)5's N bonded to 2 C and Ta (the mean of 5 such atoms, at 402.88 eV in r²SCAN, which lie from 402.74 to 403.32); its own record has a doubt; its sort is unchecked against measurements", "HSE06": 1.01, "PBEsol": 0.95}, {"member": "hydroxylated α-Al₂O₃(0001), with 15.3 bridging OH per nm²", "note": "1s of N in Ta(NMe2)5 (which has no bond to the surface), bonded to 2 C and Ta; the mean of 4 at -0.77 and 1 at -0.58 in r²SCAN; counted from free Ta(NMe2)5's N bonded to 2 C and Ta (the mean of 4 such atoms, at 402.77 eV in r²SCAN, which lie from 402.74 to 402.81) and free Ta(NMe2)5's N bonded to 2 C and Ta (the one at 403.32 eV in r²SCAN, 1.45, 1.45 and 1.98 Å from its heavy neighbours); its sort is unchecked against measurements", "r²SCAN": -0.73, "HSE06": -0.75, "PBEsol": -0.76}]}, {"quantity": "C 1s binding energy from the clean face's vacuum level, in eV", "methods_and_checks": ["Plane-wave PAW DFT in VASP 6.6.1, as the difference of total energies with and without a core hole, corrected on a surface for the hole's periodic images. Each functional takes the same structure, which r²SCAN+rVV10 in our DFT code relaxed, mostly from a learned potential's proposal. Each element's binding energies are tied to one measured line, so the functionals' agreement on their size shows little, and it's their changes between members that test them. The runs have a frozen core, and on our test molecules r²SCAN's 2p shifts of Al, Si, P and S were on average 6 to 7% larger than all-electron PySCF's, by up to 0.6 eV, and some metals' were off by as large a share or more. A small shift whose initial- and final-state parts nearly cancel can be off by a larger one. A member with unlike atoms of an element gives the sort that its note names. Unless the quantity names an element, that atom can be of another element from one member to the next, as the one that binds comes first. Outside metals each face has its own zero, its vacuum level, so a change of binding energy between faces includes that of their potentials, and spectra wouldn't show it as it stands. Members can differ in their site and coverage, and their own records have the known errors."], "members": [{"member": "bare α-Al₂O₃(0001)", "note": "1s of C in Ta(NMe2)5, bonded to 3 H and N; the mean of 2 at 290.37 and 8 at 290.63 in r²SCAN; its own record has a doubt; its sort is unchecked against measurements", "r²SCAN": 290.58, "HSE06": 290.62, "PBEsol": 290.56}, {"member": "hydroxylated α-Al₂O₃(0001), with 15.3 bridging OH per nm²", "note": "1s of C in Ta(NMe2)5 (which has no bond to the surface), bonded to 3 H and N; its sort is unchecked against measurements", "r²SCAN": 289.86, "HSE06": 289.88, "PBEsol": 289.81}], "agreement": {"margin": 0.1, "all methods": {"on_each_member's_sign": {"agree": 2, "disagree": 0}, "on_each_pair's_order": {"agree": 1, "disagree": 0}}, "HSE06 against r²SCAN": {"on_each_member's_sign": {"agree": 2, "disagree": 0}, "on_each_pair's_order": {"agree": 1, "disagree": 0}, "mean_difference": 0.03, "mean_absolute_difference_as_percent_of_the_mean_size": 0.0, "mean_absolute_difference_in_changes_between_members_as_percent_of_their_mean_size": 2.8}, "PBEsol against r²SCAN": {"on_each_member's_sign": {"agree": 2, "disagree": 0}, "on_each_pair's_order": {"agree": 1, "disagree": 0}, "mean_difference": -0.035, "mean_absolute_difference_as_percent_of_the_mean_size": 0.0, "mean_absolute_difference_in_changes_between_members_as_percent_of_their_mean_size": 4.2}}}, {"quantity": "shift from free Ta(NMe2)5's C bonded to 3 H and N, in eV", "methods_and_checks": ["Plane-wave PAW DFT in VASP 6.6.1, as the difference of total energies with and without a core hole, corrected on a surface for the hole's periodic images. Each functional takes the same structure, which r²SCAN+rVV10 in our DFT code relaxed, mostly from a learned potential's proposal. Each element's binding energies are tied to one measured line, so the functionals' agreement on their size shows little, and it's their changes between members that test them. The runs have a frozen core, and on our test molecules r²SCAN's 2p shifts of Al, Si, P and S were on average 6 to 7% larger than all-electron PySCF's, by up to 0.6 eV, and some metals' were off by as large a share or more. A small shift whose initial- and final-state parts nearly cancel can be off by a larger one. A member with unlike atoms of an element gives the sort that its note names. Unless the quantity names an element, that atom can be of another element from one member to the next, as the one that binds comes first. Outside metals each face has its own zero, its vacuum level, so a change of binding energy between faces includes that of their potentials, and spectra wouldn't show it as it stands. Members can differ in their site and coverage, and their own records have the known errors."], "members": [{"member": "bare α-Al₂O₃(0001)", "note": "1s of C in Ta(NMe2)5, bonded to 3 H and N; the mean of 2 at -0.30 and 8 at -0.04 in r²SCAN; counted from free Ta(NMe2)5's C bonded to 3 H and N; its own record has a doubt; its sort is unchecked against measurements", "r²SCAN": -0.09, "HSE06": -0.07, "PBEsol": -0.09}, {"member": "hydroxylated α-Al₂O₃(0001), with 15.3 bridging OH per nm²", "note": "1s of C in Ta(NMe2)5 (which has no bond to the surface), bonded to 3 H and N; counted from free Ta(NMe2)5's C bonded to 3 H and N; its sort is unchecked against measurements. Of its like atoms that share a line, only the one with the hole gives the shift. They differ in the gas, so a step to another member can include a change of atom.", "r²SCAN": -0.73, "HSE06": -0.73, "PBEsol": -0.76}], "agreement": {"margin": 0.1, "all methods": {"on_each_member's_sign": {"agree": 1, "disagree": 0, "too_close_to_tell": 1}, "on_each_pair's_order": {"agree": 1, "disagree": 0}}, "HSE06 against r²SCAN": {"on_each_member's_sign": {"agree": 1, "disagree": 0, "too_close_to_tell": 1}, "on_each_pair's_order": {"agree": 1, "disagree": 0}, "mean_difference": 0.01, "mean_absolute_difference_as_percent_of_the_mean_size": 2.4, "mean_absolute_difference_in_changes_between_members_as_percent_of_their_mean_size": 3.1}, "PBEsol against r²SCAN": {"on_each_member's_sign": {"agree": 1, "disagree": 0, "too_close_to_tell": 1}, "on_each_pair's_order": {"agree": 1, "disagree": 0}, "mean_difference": -0.015, "mean_absolute_difference_as_percent_of_the_mean_size": 3.7, "mean_absolute_difference_in_changes_between_members_as_percent_of_their_mean_size": 4.7}}}]}